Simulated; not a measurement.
{"formula": "Sr2Pd12Si7", "space_group": "P-6", "property": "electric field gradients and quadrupole couplings", "method": {"name": "r²SCAN", "program": "our DFT code", "known_error": "In our tests on 74 crystals, 83 quadrupole couplings of various elements lay typically 10% from the measured ones, and within 25% four times in five, though small ones can be far off."}, "notes": ["The gradients are for atoms at rest. Vzz is the tensor's principal value of largest size. A coupling is the size of eQVzz/h, for the isotope's tabulated quadrupole moment Q (Stone, IAEA, INDC(NDS)-0833, 2021). A site's number counts its element's sites in the structure's order."], "caution": "Some of these results are doubtful; see the notes after them.", "values": {"sites": {"Sr1": {"Vzz_1e21_V_per_m2": 0.51, "asymmetry": 0.0, "isotope": "87Sr", "quadrupole_coupling_size_MHz": 3.79, "highest_NQR_line_MHz": 0.631}, "Sr2": {"Vzz_1e21_V_per_m2": -1.12, "asymmetry": 0.0, "isotope": "87Sr", "quadrupole_coupling_size_MHz": 8.27, "highest_NQR_line_MHz": 1.38}, "Pd1": {"Vzz_1e21_V_per_m2": 3.84, "asymmetry": 0.82, "Vzz_axis": "along c", "isotope": "105Pd", "quadrupole_coupling_size_MHz": 61.3, "highest_NQR_line_MHz": 16.7}, "Pd2": {"Vzz_1e21_V_per_m2": -2.98, "asymmetry": 0.4, "Vzz_axis": "at right angles to c (towards a neighbouring Si)", "isotope": "105Pd", "quadrupole_coupling_size_MHz": 47.5, "highest_NQR_line_MHz": 13.8}, "Pd3": {"Vzz_1e21_V_per_m2": -3.29, "asymmetry": 0.88, "Vzz_axis": "at right angles to c", "isotope": "105Pd", "quadrupole_coupling_size_MHz": 52.5, "highest_NQR_line_MHz": 14.2}, "Pd4": {"Vzz_1e21_V_per_m2": -3.13, "asymmetry": 0.72, "Vzz_axis": "at right angles to c", "isotope": "105Pd", "quadrupole_coupling_size_MHz": 50.0, "highest_NQR_line_MHz": 13.9}, "Si1": {"Vzz_1e21_V_per_m2": 3.44, "asymmetry": 0.0}, "Si2": {"Vzz_1e21_V_per_m2": -2.2, "asymmetry": 0.55}, "Si3": {"Vzz_1e21_V_per_m2": -0.93, "asymmetry": 0.22}}}, "structure": {"cell": {"a": 10.025, "c": 3.869}, "sites": [["Sr", "1a", 0, 0, 0], ["Sr", "1d", "1/3", "2/3", 0.5], ["Pd", "3j", 0.1044, 0.3943, 0], ["Pd", "3j", 0.3972, 0.2146, 0], ["Pd", "3k", 0.0488, 0.7689, 0.5], ["Pd", "3k", 0.5351, 0.1013, 0.5], ["Si", "1e", "2/3", "1/3", 0], ["Si", "3j", 0.0664, 0.6208, 0], ["Si", "3k", 0.2682, 0.0413, 0.5]], "relaxed_in": "r²SCAN", "starting_structure": "a calculated one from the Alexandria database"}, "ground_state": {"method": "r²SCAN", "program": "our DFT code", "energy_above_hull_meV_per_atom": 12, "magnetic_order": "none"}, "notes_on_the_results": {"notes": ["By Löwdin's projections, Pd1's d orbitals hold 9.27 electrons, and dxy + dx²−y² − (dxz + dyz)/2 − dz² is −0.03, with z along the axis of Vzz; Pd3's d orbitals hold 9.27 electrons, and dxy + dx²−y² − (dxz + dyz)/2 − dz² is +0.02, with z along the axis of Vzz; Pd4's d orbitals hold 9.29 electrons, and dxy + dx²−y² − (dxz + dyz)/2 − dz² is +0.01, with z along the axis of Vzz. These counts move charge from anions to cations, so they compare only between sites with like neighbours, and to about 0.03 electron. A positive imbalance makes Vzz more positive, but uneven p orbitals, which aren't counted, often outweigh it.", "The gradient at Pd1, Pd2, Pd3 and Pd4 is what is left of large parts that cancel. In our repeats of gradients over 0.3 × 10²¹ V/m² that passed our other checks, our DFT code's and VASP's sizes differed by over a quarter at 3 of 36 sites of Pd and 12 of 55 of Pt.", "At Sr1, Sr2, Si1, Si2 and Si3, a coarser mesh of k-points may change the gradient by up to a quarter, or by 0.04 × 10²¹ V/m² where it is small.", "Where the asymmetry is near 1, Vzz's sign and axis say little."]}, "run_times": {"this_property": ["Our DFT code, r²SCAN single point with electric field gradients, 2 runs (21 atoms): 11 s (325 k-points) and 34 s (833 k-points) on 16 vCPUs (AMD EPYC).", "Our DFT code, r²SCAN single point (21 atoms, 325 k-points): 30 s on 16 vCPUs (AMD EPYC).", "Together these used 20 vCPU-minutes."]}}